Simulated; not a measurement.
{"formula": "ScRhBi2", "space_group": "P4/nmm", "property": "Bader charges", "method": {"name": "r²SCAN, with Bader's analysis of the density", "program": "our DFT code", "known_error": "In our tests on over 100 crystals, our DFT code's and VASP's mean charges of an element differed by 0.01 e in the median, and by about 0.3 e at most, in perchlorates, where our DFT code's match a calculation with all the electrons."}, "notes": ["Sites are numbered by element in the order of the structure's list, and are given only where an element's atoms differ by 0.05 e or more.", "A Bader charge is not an oxidation state: in a salt it's usually smaller, and in an alloy it also counts how the atoms share the space.", "Our own script averages the atoms' charges, and gives any maximum of the density on a bond between two like atoms of a non-metal or metalloid to those atoms.", "Electrons between the atoms, as in an electride, count as an atom's unless the density has a maximum there.", "The values leave out spin–orbit coupling."], "caution": "The crystal's structure or ground state is in some doubt; see the notes after the results.", "values": {"mean_charges_e": {"Sc": 1.55, "Rh": -0.92, "Bi": -0.31}, "charges_of_unlike_sites_e": {"Bi1": -0.45, "Bi2": -0.18}, "mean_basin_volumes_Å3": {"Sc": 12.6, "Rh": 20.6, "Bi": 29.5}}, "structure": {"origin_choice": 2, "cell": {"a": 4.492, "c": 9.144}, "sites": [["Sc", "2c", 0.25, 0.25, 0.2098], ["Rh", "2a", 0.75, 0.25, 0], ["Bi", "2b", 0.75, 0.25, 0.5], ["Bi", "2c", 0.25, 0.25, 0.823]], "relaxed_in": "r²SCAN", "starting_structure": "a calculated one from the Alexandria database"}, "ground_state": {"method": "r²SCAN", "program": "our DFT code", "energy_above_hull_meV_per_atom": 136, "magnetic_order": "antiferromagnetic", "kind_of_order_is_decided_in_this_method": false}, "notes_on_the_results": {"notes": ["The remaining notes are on the crystal's structure and ground state.", "The magnetic order is undecided, since the lowest states are too close to rank with confidence. DFT often gives a metal weak moments that the real one lacks, so this one's may not be real."]}, "run_times": {"this_property": ["Our DFT code, r²SCAN single point with Bader charges (16 atoms, 243 k-points, spin-polarised): 39 s on 16 vCPUs (AMD EPYC)."]}}